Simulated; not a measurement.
{"formula": "NaMnBr3", "space_group": "Ama2", "property": "effective masses", "method": {"name": "r²SCAN+U+rVV10 without spin–orbit coupling or phonons, as the bare bands' conductivity masses, averaged over each edge's carriers at 300 K", "program": "The DFT code and BoltzTraP2 26.3.1"}, "notes": ["The layers lie in the ac plane.", "A carrier's mass is the harmonic mean over directions.", "The distance to the next band is the least at one k-point, among the states within 0.1 eV of the edge.", "The masses are averaged over magnetic domains.", "The moments are held in their order, which a real crystal may have lost at 300 K. Another order, even of nearly the same energy, can halve or double a heavy mass.", "These masses can depend strongly on the U, and with the same U two codes differed by a quarter in one of our tests. Real carriers in such a crystal may hop as small polarons, which are left out.", "The remaining notes are on the crystal's structure and ground state.", "In our tests on five chlorides and bromides, the gap in r²SCAN with a U was up to 1.5 eV too narrow.", "r²SCAN+U+rVV10 can choose the wrong magnetic order, or give one to a crystal that really has none."], "caution": "Some of these results are doubtful; see the notes after them.", "values": {"electron_mass_mₑ": 0.63, "electron_masses_by_direction_mₑ": {"along a": 0.52, "along c": 0.67, "along b": 0.75}, "electron_mass_within_layers_mₑ": 0.59, "electron_density_of_states_mass_mₑ": 0.58, "effective_density_of_conduction_states_at_300_K_per_cm3": 1.1e+19, "distance_to_the_next_conduction_band_of_its_spin_eV": 0.15, "hole_mass_mₑ": 5.7, "hole_masses_by_direction_mₑ": {"along b": 4.0, "along c": 5.9, "along a": 9.6}, "hole_mass_within_layers_mₑ": 7.3, "hole_density_of_states_mass_mₑ": 5.6, "effective_density_of_valence_states_at_300_K_per_cm3": 3.3e+20, "distance_to_the_next_valence_band_of_its_spin_eV": 0.01}, "structure": {"cell": {"a": 4.173, "b": 22.173, "c": 6.848}, "sites": [["Na", "4b", 0.25, 0.1724, 0], ["Mn", "4b", 0.25, 0.3803, 0.0582], ["Br", "4b", 0.25, 0.0701, 0.7049], ["Br", "4b", 0.25, 0.2801, 0.2338], ["Br", "4b", 0.25, 0.3924, 0.7014]], "relaxed_in": "r²SCAN+U+rVV10 (U = 1.7 eV on Mn)", "starting_structure": "a calculated one from the Alexandria database"}, "ground_state": {"method": "r²SCAN+U+rVV10", "program": "dft", "energy_above_hull_meV_per_atom": 75, "magnetic_order": "antiferromagnetic"}, "notes_on_the_results": {"notes": ["The magnetic cell is twice as large as the crystal's primitive cell. That folds the bands, so the next band can be the same one, brought from another wavevector.", "The remaining notes are on the crystal's structure and ground state.", "Another structure of this formula, one built by analogy in space group R-3, lies 52 meV per atom below the crystal."], "on_the_method": {"known_error": "We have no test on magnets or on bands as narrow as its holes', whose masses depend strongly on the functional and the U, and whose real carriers often hop as small polarons."}}, "run_times": {"this_property": ["r²SCAN+U+rVV10 single point with band energies, 6 runs (20 atoms, 72 k-points, spin-polarised): from 35 s (bands at 5 k-points) to 3.5 min (bands at 320 k-points) on 16 vCPUs (Intel Xeon), summing to 12 min.", "BoltzTraP2, band interpolation and Boltzmann transport (20 atoms, 26 bands, 280 irreducible k-points): 22 s on 4 vCPUs (AMD EPYC).", "Together these used 3.2 vCPU-hours."]}}